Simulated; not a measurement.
{"formula": "C12H16K2MgN12O16", "space_group": "C2/m", "property": "band gap", "method": {"name": "HSE06, without phonons or spin–orbit coupling, but for the values that name the coupling", "program": "dft"}, "notes": ["Coordinates of k are in the reciprocal axes of the conventional cell."], "structure": {"cell": {"a": 11.67, "b": 15.936, "c": 6.765, "beta": 117.37}, "sites": [["K", "4i", 0.3547, 0, 0.1316], ["Mg", "2a", 0, 0, 0], ["C", "4g", 0, 0.3165, 0], ["C", "4h", 0, 0.317, 0.5], ["C", "8j", 0.1022, 0.1836, 0.5091], ["C", "8j", 0.104, 0.1825, 0.0151], ["O", "4g", 0, 0.3933, 0], ["O", "4h", 0, 0.3938, 0.5], ["O", "4i", 0.0902, 0, 0.7917], ["O", "4i", 0.1752, 0, 0.2948], ["O", "8j", 0.1985, 0.1472, 0.5162], ["O", "8j", 0.2023, 0.1473, 0.0297], ["N", "4g", 0, 0.1394, 0], ["N", "4h", 0, 0.1409, 0.5], ["N", "8j", 0.101, 0.2701, 0.5107], ["N", "8j", 0.1011, 0.2695, 0.0128], ["H", "8j", 0.0637, 0.049, 0.6926], ["H", "8j", 0.1782, 0.302, 0.5103], ["H", "8j", 0.1788, 0.3007, 0.0129], ["H", "8j", 0.1874, 0.0495, 0.3889]], "relaxed_in": "r²SCAN+rVV10", "starting_structure": "a measured one from the Crystallography Open Database"}, "values": {"band_gap_eV": 6.13, "gap_type": "indirect", "valence_top_at": "zone-boundary point k = (1, 0, −0.5)", "conduction_bottom_at": "zone-boundary point k = (0, 1, 0)", "least_direct_gap_eV": 6.21, "least_direct_gap_at": "zone-boundary point k = (0, 1, 0)", "band_gap_with_spin_orbit_eV": 6.13}, "ground_state": {"method": "r²SCAN+rVV10", "program": "dft", "energy_above_hull_meV_per_atom": 2, "band_gap_eV": 5.0, "magnetic_order": "none"}, "notes_on_the_results": {"notes": ["Spin–orbit coupling doesn't change the gap in r²SCAN on this structure, and so is taken not to change HSE06's."], "on_the_method": {"known_error": "In our tests on 19 crystals other than halides to which it gave over 6 eV, HSE06 missed the measured gap, mostly an edge of absorption, by 0.65 eV on average, and was usually too narrow."}}, "run_times": {"this_property": ["HSE06 single point with band energies (59 atoms, 12 k-points, bands at 5 k-points): 25 s on 16 vCPUs (AMD EPYC).", "r²SCAN single point, 2 runs (59 atoms): 9 s (24 k-points) and 16 s (80 k-points) on 16 vCPUs (AMD EPYC).", "r²SCAN single point with band energies, 3 runs (59 atoms, 24 k-points): from 13 s (bands at 15 k-points) to 26 s (bands at 61 k-points) on 16 vCPUs (AMD EPYC), summing to 56 s.", "r²SCAN+SOC single point with band energies (59 atoms, 24 k-points, with a search for the band edges over many further k-points): 42 s on 16 vCPUs (AMD EPYC).", "Together these used 39 vCPU-minutes.", "Of these, the runs added for a study of the band edges with spin–orbit coupling (methods run: r²SCAN, r²SCAN+SOC) used 33 vCPU-minutes.", "A calculation may also rest on runs that weren't added for it."]}}